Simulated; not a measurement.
{"property": "hyperfine couplings of a paramagnetic defect, as ESR and ENDOR would see them", "host": "wurtzite GaN", "formula": "GaN", "defect": "B on a site of Ga next to P on a site of N", "symbol": "B_Ga–P_N", "charge": 1, "spin_S": "1/2", "method": "Every coupling is calculated by DFT, and not measured, in the plane-wave PAW program VASP 6.6.1 (a patched build), with the tensors as in Szász, Hornos, Marsman and Gali (Phys. Rev. B 88, 075202). Each is under its method's name: the screened hybrid HSE06; DD-PBE0, an unscreened hybrid with a share of 1/ε∞ = 0.184 of exact exchange (with ε∞ from r²SCAN in our DFT code); the meta-GGA r²SCAN; or the GGA PBEsol. With less exact exchange a trapped carrier tends to spread further. The cell has 156 sites, on r²SCAN's lattice from our DFT code, with the Γ point alone, a cutoff of 405 eV and the PAW files B, Ga_d_GW, N and P_GW. The starting structure and the spin came from an earlier search over sites, shapes and spins, in r²SCAN and HSE06 in our DFT code. HSE06 relaxed it at that spin, aiming at forces under 0.05 eV/Å. Each method was then made self-consistent at that one structure and spin, from HSE06's orbitals. To show the one k-point's error, which is probably smaller in the hybrids, PBEsol was also run on a 2×2×2 Monkhorst–Pack mesh. The contact term includes VASP's perturbative term for the core's polarisation at B and N, which VASP finds with a GGA's potential in every method. It leaves out the frozen core's polarisation at Ga and P. The calculation is scalar-relativistic, with no spin–orbit coupling, and so has no g shift and no orbital term. It has no vibrations either. Nuclear spins, moments and abundances are from EasySpin's table, after Stone (IAEA INDC(NDS)-0658 and 0650).", "lab_check": "For nuclei other than transition-metal guests' own, the method passed its check against 73 measured couplings of 45 centres: HSE06's median error in a coupling's size was 7%, with 65 within 30%. DD-PBE0's was 7%, r²SCAN's 10% and PBEsol's 19%. HSE06's median error in 16 measured quadrupole couplings' sizes was 8%, and 58 of 71 centres had the point group of their source's model. Signs weren't checked, and many of the measured values were read from abstracts or from others' tables. Another 8 measured centres have no finished calculation.", "known_error": "In tests in HSE06 on a few centres, the largest coupling of the atom with the most spin changed by up to 7% in a cell twice as large (5 centres, in SiC, AlN, Si₃N₄ and HfO₂), by up to 3% with a higher cutoff and finer grids (9 centres), and by under 1% when relaxed further (10). In the first two of those tests, weaker couplings changed by up to 11% and 6%. All of those were at the Γ point. For five more centres in smaller cells of InGaZnO₄, In₂O₃ and ZnO, three of them at a mean-value point, the higher cutoff and finer grids changed none by over 4%. In narrower gaps the spin reaches further, and the errors are larger: for Se⁺ in Si, in PBEsol, 512 sites on a mesh changed the nearest Si's coupling by about 20%, and a weaker one by over a factor of two. Each PAW file was tested on a few small radicals or free ions, against all-electron X2C in PySCF in the same functional, with the coupling's operator by our own code. Each isotope below has VASP's error in a for the worst test with s-like spin, and for the worst with pure p or d spin, whose a comes from polarisation alone, where there was such a test. Those errors are percentages of the all-electron HSE06 value, and a positive one lies on the side away from zero. With p or d spin, much of r²SCAN's and PBEsol's difference from HSE06 in a is this error in the core's treatment, so b and the atoms' spins compare the functionals more fairly. The field gradients weren't tested in that way. Quadrupole couplings of B, Zn, Ga, Ge and In may be somewhat off. Searching 61 defects again, with three times the random moves, found a lower state at 7 of their 183 stable charges (4%).", "definitions": "Couplings are for H = S·A·I, with the state's whole spin S, and include the sign of the isotope's magnetic moment. The isotropic part a is the contact term. The axial part b is half of the dipolar principal value of largest size, so an axial tensor has a + 2b along its axis and a − b across it. At g = 2, 28.0 MHz splits a line by 1 mT. Vzz is the electric field gradient's principal value of largest size, and η is |Vxx − Vyy|/|Vzz|. In the methods other than HSE06, b and Vzz are from the principal values whose axes lie nearest to HSE06's. An atom's spin is the net spin, in electrons, of all the space that is nearer to it than to any other atom, so a vacancy's is shared among its neighbours. The parts by angular momentum are those within its PAW sphere, which misses much of a diffuse orbital and can take in some of a neighbour's. Places are in Å from the defect's middle. They and the axes are in the Cartesian frame of the primitive cell below. A small v is a vacancy.", "notes": ["In the search this charge was never the lowest, at any Fermi level in the gap, so it would be seen only out of equilibrium, as after light or irradiation."], "structure_in_HSE06": {"in_words": "One P lies on a 4-fold site of N, with 1 B at 2.15 Å, 3 Ga at 2.25 to 2.26 Å and 3 N at 2.83 to 2.87 Å. One B lies 0.40 Å from a 4-fold site of Ga, with 3 N at 1.57 to 1.58 Å and 1 P at 2.15 Å. Those two atoms are 2.15 Å apart.", "atoms_as_element_x_y_z_spin": ["P -0.87 -0.51 -0.37 0.35", "B 0.87 0.51 0.37 0.06", "N 0.62 1.91 -0.29 0.10", "N 1.96 -0.42 -0.29 0.10", "N 0.63 0.37 1.92 0.10", "Ga -1.02 -2.65 0.32 0.01", "Ga -2.80 0.44 0.32 0.01", "Ga -1.03 -0.60 -2.62 0.01"]}, "spin_on_all_atoms_by_element": {"HSE06": {"B": 0.06, "Ga": 0.04, "N": 0.54, "P": 0.35}, "DD-PBE0": {"B": 0.06, "Ga": 0.05, "N": 0.56, "P": 0.34}, "r²SCAN": {"B": 0.04, "Ga": 0.03, "N": 0.62, "P": 0.3}, "PBEsol": {"B": 0.04, "Ga": 0.06, "N": 0.64, "P": 0.25}, "PBEsol on the mesh": {"B": 0.05, "Ga": 0.07, "N": 0.61, "P": 0.27}}, "isotopes": {"³¹P": {"I": "1/2", "γ/2π_MHz/T": 17.251, "natural_abundance_percent": 100.0, "tests_on_radicals": {"with s-like spin": {"all_electron_a_in_HSE06_MHz": 1159, "VASP's_error_percent": {"HSE06": 2, "r²SCAN": -4, "PBEsol": 3}}, "with pure p spin": {"all_electron_a_in_HSE06_MHz": 131, "VASP's_error_percent": {"HSE06": 14, "r²SCAN": -21, "PBEsol": 31}}, "VASP's_error_in_b_in_HSE06_percent": -1}}, "¹¹B": {"I": "3/2", "γ/2π_MHz/T": 13.663, "Q_barn": 0.04059, "natural_abundance_percent": 80.1, "tests_on_radicals": {"with s-like spin": {"all_electron_a_in_HSE06_MHz": 375, "VASP's_error_percent": {"HSE06": 1, "r²SCAN": 2, "PBEsol": 4}}, "with pure p spin": {"all_electron_a_in_HSE06_MHz": -22.0, "VASP's_error_percent": {"HSE06": 99, "r²SCAN": -81, "PBEsol": 5}}, "VASP's_error_in_b_in_HSE06_percent": 2}}, "⁶⁹Ga": {"I": "3/2", "γ/2π_MHz/T": 10.248, "Q_barn": 0.171, "natural_abundance_percent": 60.108, "tests_on_radicals": {"with s-like spin": {"all_electron_a_in_HSE06_MHz": 1783, "VASP's_error_percent": {"HSE06": -1, "r²SCAN": -3, "PBEsol": 0}}, "with pure p spin": {"all_electron_a_in_HSE06_MHz": -310, "VASP's_error_percent": {"HSE06": 22, "r²SCAN": 31, "PBEsol": 5}}, "VASP's_error_in_b_in_HSE06_percent": -2}}, "¹⁴N": {"I": "1", "γ/2π_MHz/T": 3.078, "Q_barn": 0.02044, "natural_abundance_percent": 99.632, "tests_on_radicals": {"with s-like spin": {"all_electron_a_in_HSE06_MHz": 127, "VASP's_error_percent": {"HSE06": 2, "r²SCAN": 13, "PBEsol": 5}}, "with pure p spin": {"all_electron_a_in_HSE06_MHz": 26.2, "VASP's_error_percent": {"HSE06": 6, "r²SCAN": 67, "PBEsol": 22}}, "VASP's_error_in_b_in_HSE06_percent": 3}}}, "about_the_shells": "No symmetry was imposed on the runs. The approximate point group has those of the crystal's operations that keep the nearby atoms within 0.07 Å (0.2 Å in a flexible network, if its bonds match), and the main spins and their couplings within 15%, in HSE06 or on a mesh if one was run. Spins and tensors are averaged over it, since the supercell and its k-point often have less symmetry than the defect. Where they split like nuclei by more than that, the group found is too low. A shell is the nuclei of one element that lie about as far from the defect's middle and whose principal values match within about 5% of the largest, by symmetry or by chance. Its values are their mean, and its place, neighbours and axis are those of one of them. Only the defect's own atoms, those with the most spin and the most strongly coupled are given, and none that lies nearly as close to the defect's image in the next cell. The values are for one frozen structure, whose spin can be gathered on fewer atoms than ESR finds. A real centre that hops or tunnels between like distortions shows their average, and one on another of the host's sites may differ.", "approximate_point_group": "Cs", "shells": [{"nucleus": "³¹P", "count": 1, "role": "the defect's own and the one with the most spin in HSE06", "place_Å": "-0.87 -0.51 -0.37", "neighbours": "1 B at 2.15 Å and 3 Ga at 2.25 to 2.26 Å", "spin_on_each_atom": {"HSE06": 0.355, "DD-PBE0": 0.336, "r²SCAN": 0.304, "PBEsol": 0.253, "PBEsol on the mesh": 0.274}, "spin_in_its_sphere_in_HSE06": {"s": 0.013, "p": 0.237, "d": 0.001}, "isotropic_a_MHz": {"HSE06": 189, "DD-PBE0": 175, "r²SCAN": 213, "PBEsol": 163, "PBEsol on the mesh": 174}, "axial_b_MHz": {"HSE06": 157, "DD-PBE0": 149, "r²SCAN": 131, "PBEsol": 111, "PBEsol on the mesh": 119}, "principal_values_in_HSE06_MHz": [503, 32.2, 32.1], "axis_of_b_in_HSE06": "0.82 0.48 0.30"}, {"nucleus": "¹¹B", "count": 1, "role": "the defect's own", "place_Å": "0.87 0.51 0.37", "from_the_nearest_atom_with_the_most_spin_Å": 2.15, "neighbours": "3 N at 1.57 to 1.58 Å and 1 P at 2.15 Å", "spin_on_each_atom": {"HSE06": 0.058, "DD-PBE0": 0.055, "r²SCAN": 0.04, "PBEsol": 0.045, "PBEsol on the mesh": 0.05}, "spin_in_its_sphere_in_HSE06": {"s": -0.003, "p": 0.017}, "isotropic_a_MHz": {"HSE06": -22.8, "DD-PBE0": -19.9, "r²SCAN": -20.0, "PBEsol": -9.1, "PBEsol on the mesh": -9.76}, "core's_part_of_a_in_HSE06_MHz": -3.26, "axial_b_MHz": {"HSE06": 4.73, "DD-PBE0": 4.41, "r²SCAN": 3.49, "PBEsol": 3.27, "PBEsol on the mesh": 3.57}, "principal_values_in_HSE06_MHz": [-27.6, -27.5, -13.4], "axis_of_b_in_HSE06": "0.82 0.48 0.31", "quadrupole_coupling_eQVzz/h_MHz": {"HSE06": 2.17, "DD-PBE0": 2.09, "r²SCAN": 2.0, "PBEsol": 1.78, "PBEsol on the mesh": 1.82}, "η_in_HSE06": 0.02}, {"nucleus": "⁶⁹Ga", "count": 1, "place_Å": "-1.03 -0.60 -2.62", "from_the_nearest_atom_with_the_most_spin_Å": 2.26, "neighbours": "3 N at 1.92 to 1.93 Å and 1 P at 2.26 Å", "spin_on_each_atom": {"HSE06": 0.009, "DD-PBE0": 0.008, "r²SCAN": 0.006, "PBEsol": 0.008, "PBEsol on the mesh": 0.008}, "spin_in_its_sphere_in_HSE06": {"s": -0.002, "p": 0.002, "d": 0.005}, "isotropic_a_MHz": {"HSE06": -41.3, "DD-PBE0": -39.5, "r²SCAN": -42.3, "PBEsol": -26.8, "PBEsol on the mesh": -25.4}, "axial_b_MHz": {"HSE06": 3.44, "DD-PBE0": 3.26, "r²SCAN": 2.21, "PBEsol": 2.32, "PBEsol on the mesh": 2.48}, "principal_values_in_HSE06_MHz": [-45.1, -44.4, -34.4], "axis_of_b_in_HSE06": "-0.09 -0.05 0.99", "quadrupole_coupling_eQVzz/h_MHz": {"HSE06": 13.2, "DD-PBE0": 12.6, "r²SCAN": 10.5, "PBEsol": 9.77, "PBEsol on the mesh": 10.6}, "η_in_HSE06": 0.29}, {"nucleus": "⁶⁹Ga", "count": 2, "place_Å": "-1.02 -2.65 0.32", "from_the_nearest_atom_with_the_most_spin_Å": 2.25, "neighbours": "3 N at 1.92 to 1.93 Å and 1 P at 2.25 Å", "spin_on_each_atom": {"HSE06": 0.011, "DD-PBE0": 0.011, "r²SCAN": 0.008, "PBEsol": 0.01, "PBEsol on the mesh": 0.011}, "spin_in_its_sphere_in_HSE06": {"s": -0.002, "p": 0.003, "d": 0.005}, "isotropic_a_MHz": {"HSE06": -38.2, "DD-PBE0": -36.3, "r²SCAN": -41.2, "PBEsol": -23.2, "PBEsol on the mesh": -24.1}, "axial_b_MHz": {"HSE06": 4.2, "DD-PBE0": 4.0, "r²SCAN": 3.06, "PBEsol": 3.14, "PBEsol on the mesh": 3.55}, "principal_values_in_HSE06_MHz": [-43.2, -41.7, -29.8], "axis_of_b_in_HSE06": "-0.05 0.93 -0.36", "quadrupole_coupling_eQVzz/h_MHz": {"HSE06": 10.1, "DD-PBE0": 9.52, "r²SCAN": 7.36, "PBEsol": 6.98, "PBEsol on the mesh": 7.81}, "η_in_HSE06": 0.51}, {"nucleus": "⁶⁹Ga", "count": 1, "place_Å": "-1.04 -0.60 2.73", "from_the_nearest_atom_with_the_most_spin_Å": 3.1, "neighbours": "4 N at 1.95 to 2.09 Å", "spin_on_each_atom": {"HSE06": -0.001, "DD-PBE0": 0.0, "r²SCAN": -0.001, "PBEsol": 0.001, "PBEsol on the mesh": 0.001}, "spin_in_its_sphere_in_HSE06": {"s": -0.001, "p": 0.001, "d": 0.001}, "isotropic_a_MHz": {"HSE06": -27.1, "DD-PBE0": -25.6, "r²SCAN": -26.3, "PBEsol": -16.8, "PBEsol on the mesh": -14.6}, "axial_b_MHz": {"HSE06": 1.81, "DD-PBE0": 1.91, "r²SCAN": 1.59, "PBEsol": 1.85, "PBEsol on the mesh": 2.13}, "principal_values_in_HSE06_MHz": [-29.2, -28.6, -23.5], "axis_of_b_in_HSE06": "0.85 0.49 -0.20", "quadrupole_coupling_eQVzz/h_MHz": {"HSE06": 20.2, "DD-PBE0": 20.1, "r²SCAN": 19.2, "PBEsol": 18.9, "PBEsol on the mesh": 19.2}, "η_in_HSE06": 0.77}, {"nucleus": "⁶⁹Ga", "count": 2, "place_Å": "2.15 -0.60 2.78", "from_the_nearest_atom_with_the_most_spin_Å": 4.37, "neighbours": "4 N at 1.93 to 2.00 Å", "spin_on_each_atom": {"HSE06": 0.002, "DD-PBE0": 0.003, "r²SCAN": 0.002, "PBEsol": 0.003, "PBEsol on the mesh": 0.004}, "spin_in_its_sphere_in_HSE06": {"s": -0.001, "p": 0.002, "d": 0.002}, "isotropic_a_MHz": {"HSE06": -21.6, "DD-PBE0": -20.8, "r²SCAN": -23.2, "PBEsol": -13.2, "PBEsol on the mesh": -11.9}, "axial_b_MHz": {"HSE06": 2.61, "DD-PBE0": 2.61, "r²SCAN": 2.31, "PBEsol": 2.21, "PBEsol on the mesh": 2.51}, "principal_values_in_HSE06_MHz": [-24.2, -24.1, -16.4], "axis_of_b_in_HSE06": "0.86 -0.49 0.18", "quadrupole_coupling_eQVzz/h_MHz": {"HSE06": 12.2, "DD-PBE0": 12.0, "r²SCAN": 11.2, "PBEsol": 10.8, "PBEsol on the mesh": 11.1}, "η_in_HSE06": 0.72}, {"nucleus": "¹⁴N", "count": 2, "place_Å": "1.96 -0.42 -0.29", "from_the_nearest_atom_with_the_most_spin_Å": 2.83, "neighbours": "1 B at 1.57 Å and 3 Ga at 2.02 to 2.05 Å", "spin_on_each_atom": {"HSE06": 0.096, "DD-PBE0": 0.094, "r²SCAN": 0.09, "PBEsol": 0.078, "PBEsol on the mesh": 0.084}, "spin_in_its_sphere_in_HSE06": {"s": 0.005, "p": 0.069}, "isotropic_a_MHz": {"HSE06": 10.7, "DD-PBE0": 9.75, "r²SCAN": 12.1, "PBEsol": 7.2, "PBEsol on the mesh": 7.72}, "core's_part_of_a_in_HSE06_MHz": -5.1, "axial_b_MHz": {"HSE06": 5.04, "DD-PBE0": 4.93, "r²SCAN": 4.72, "PBEsol": 3.99, "PBEsol on the mesh": 4.25}, "principal_values_in_HSE06_MHz": [20.8, 5.69, 5.61], "axis_of_b_in_HSE06": "0.96 0.26 0.15", "quadrupole_coupling_eQVzz/h_MHz": {"HSE06": -0.96, "DD-PBE0": -0.94, "r²SCAN": -0.89, "PBEsol": -0.77, "PBEsol on the mesh": -0.8}, "η_in_HSE06": 0.45}, {"nucleus": "¹⁴N", "count": 1, "place_Å": "0.63 0.37 1.92", "from_the_nearest_atom_with_the_most_spin_Å": 2.87, "neighbours": "1 B at 1.58 Å and 3 Ga at 2.00 to 2.09 Å", "spin_on_each_atom": {"HSE06": 0.098, "DD-PBE0": 0.096, "r²SCAN": 0.092, "PBEsol": 0.08, "PBEsol on the mesh": 0.083}, "spin_in_its_sphere_in_HSE06": {"s": 0.005, "p": 0.07}, "isotropic_a_MHz": {"HSE06": 9.8, "DD-PBE0": 8.91, "r²SCAN": 11.3, "PBEsol": 6.43, "PBEsol on the mesh": 6.88}, "core's_part_of_a_in_HSE06_MHz": -5.2, "axial_b_MHz": {"HSE06": 5.18, "DD-PBE0": 5.08, "r²SCAN": 4.85, "PBEsol": 4.11, "PBEsol on the mesh": 4.2}, "principal_values_in_HSE06_MHz": [20.2, 4.74, 4.5], "axis_of_b_in_HSE06": "0.73 0.42 0.54", "quadrupole_coupling_eQVzz/h_MHz": {"HSE06": -1.07, "DD-PBE0": -1.05, "r²SCAN": -1.0, "PBEsol": -0.88, "PBEsol on the mesh": -0.89}, "η_in_HSE06": 0.49}], "agreement_between_methods": {"about": "Each is against HSE06. The overlap is 1 − Σ|s − s′|/Σ(|s| + |s′|) over all atoms, and is 1 where their spins are the same. The counts and the mean are over the shells above that have a principal value of 5 MHz or more in HSE06, and the mean is of the changes' sizes, in the principal value whose axis lies nearest to that of HSE06's largest.", "DD-PBE0": {"overlap_of_the_atoms'_spins": 0.97, "shells_with_the_same_sign_of_a": "8 of 8", "same_strongest_shell": true, "mean_change_in_the_largest_principal_value_percent": 6}, "r²SCAN": {"overlap_of_the_atoms'_spins": 0.9, "shells_with_the_same_sign_of_a": "8 of 8", "same_strongest_shell": true, "mean_change_in_the_largest_principal_value_percent": 6}, "PBEsol": {"overlap_of_the_atoms'_spins": 0.83, "shells_with_the_same_sign_of_a": "8 of 8", "same_strongest_shell": true, "mean_change_in_the_largest_principal_value_percent": 34}}, "host_crystal": {"space_group": "P6_3mc", "primitive_cell_Å": ["3.1839 0.0000 0.0000", "-1.5920 2.7574 0.0000", "0.0000 0.0000 5.1846"], "supercell_matrix": [[3, -1, 1], [-2, -3, 2], [1, -2, -2]], "nearest_image_Å": 12.6}, "run_times": ["a rough start in PBEsol or PBEsol+U, an HSE06 relaxation, and the couplings in HSE06 and then in the three other methods, and in PBEsol on a mesh, in VASP (156 atoms): 8,569 s on 32 vCPUs (AMD EPYC)."]}